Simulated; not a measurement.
{"formula": "C8H4F3N", "space_group": "P2_1/c", "property": "relaxed structure and formation energy", "method": {"name": "r²SCAN+rVV10", "program": "dft", "known_error": "On molecular and organic crystals with hydrogen in our tests, none with a Hubbard U, it put 14 formation energies 0.1 eV per atom below their measured enthalpies, and made volumes 5% too small, on average. Its competing phases and elements may have used any of our builds. Put on one zero, their energies agreed within 0.13 meV per atom in nine of ten, but about one magnetic run in fifty ended in another state."}, "notes": ["The hull is built from a list of measured and predicted phases of these elements, in the same method. Most of those were relaxed by a learned potential and then loosely by DFT, which in a few left the potential's cell as it was.", "The formation energy leaves out zero-point energy, which matters with so much hydrogen.", "The cohesive energy is relative to free atoms, and not to free molecules.", "An organic compound can lie far above the hull and still keep, since its bonds change only over high barriers.", "The groups are judged by their atoms' distances, and leave out bonds to metals.", "A label such as C1 counts that element's sites, in the structure's order.", "The formation energy is relative to graphite, H₂ molecules, N₂ molecules and F₂ molecules.", "Our list of phases has no other structure of this formula, so none was compared.", "In a crystal of molecules, the gap in r²SCAN+rVV10 was typically 35 to 45% narrower than by G₀W₀ in our tests."], "structure": {"cell": {"a": 7.926, "b": 5.893, "c": 15.403, "beta": 109.05}, "sites": [["C", "4e", 0.1589, 0.2392, 0.071], ["C", "4e", 0.1654, 0.1869, 0.4162], ["C", "4e", 0.2034, 0.1166, 0.5075], ["C", "4e", 0.2115, 0.0487, 0.3549], ["C", "4e", 0.2838, 0.5937, 0.037], ["C", "4e", 0.2931, 0.6593, 0.8847], ["C", "4e", 0.3274, 0.7315, 0.9747], ["C", "4e", 0.3415, 0.6936, 0.317], ["H", "4e", 0.0982, 0.1528, 0.894], ["H", "4e", 0.1837, 0.1012, 0.2842], ["H", "4e", 0.3106, 0.6482, 0.1074], ["H", "4e", 0.3877, 0.6049, 0.4966], ["N", "4e", 0.1241, 0.1209, 0.1226], ["F", "4e", 0.1957, 0.6113, 0.2517], ["F", "4e", 0.4359, 0.6915, 0.7728], ["F", "4e", 0.4404, 0.5131, 0.3572]], "relaxed_in": "r²SCAN+rVV10", "before_relaxation": {"source": "a measured one from the Crystallography Open Database", "space_group": "P2_1/c", "cell": {"a": 8.219, "b": 6.062, "c": 15.504, "beta": 108.29}, "sites": [["C", "4e", 0.1516, 0.2406, 0.0688], ["C", "4e", 0.1606, 0.18, 0.4149], ["C", "4e", 0.1993, 0.1164, 0.5058], ["C", "4e", 0.2079, 0.0443, 0.3545], ["C", "4e", 0.2825, 0.5831, 0.0367], ["C", "4e", 0.2922, 0.6536, 0.8856], ["C", "4e", 0.3286, 0.7188, 0.9758], ["C", "4e", 0.3412, 0.7011, 0.319], ["H", "4e", 0.1023, 0.1852, 0.8945], ["H", "4e", 0.1831, 0.0861, 0.2927], ["H", "4e", 0.3073, 0.6254, 0.0985], ["H", "4e", 0.3847, 0.6448, 0.4957], ["N", "4e", 0.1146, 0.1265, 0.1188], ["F", "4e", 0.2045, 0.6142, 0.2567], ["F", "4e", 0.4282, 0.6888, 0.7729], ["F", "4e", 0.4403, 0.5312, 0.3591]]}}, "values": {"formation_energy_eV_per_atom": -0.386, "energy_above_hull_meV_per_atom": 314, "cohesive_energy_eV_per_atom": 5.29, "band_gap_eV": 3.99, "gap_is_direct": true, "least_direct_gap_eV": 3.99, "density_g_per_cm3": 1.67, "volume_Å3_per_atom": 10.63, "magnetic_order": "none", "covalent_groups_of_non_metals_per_formula_unit": {"C8H4F3N": 1}, "dimensions_of_bonding": 0, "is_polar": false, "nearest_neighbours_Å": {"C–H": 1.08, "C–N": 1.16, "C–F": 1.35, "C–C": 1.38}, "neighbours": {"C1": "1 N at 1.16 Å and 1 C at 1.42 Å (N–C–C 179°)", "C2, C4, C5 and C7": "1 H at 1.08 Å and 2 C at 1.38 to 1.40 Å (C–C–C 119 to 120°)", "C3 and C6": "3 C at 1.39 to 1.50 Å", "C8": "3 F at 1.35 Å and 1 C at 1.50 Å", "H1, H2, H3 and H4": "1 C at 1.08 Å", "N": "1 C at 1.16 Å", "F1, F2 and F3": "1 C at 1.35 Å"}, "lowest_mixture_of_other_formulas": [{"formula": "C", "share_of_atoms": 0.489}, {"formula": "NH4(HF)3F", "space_group": "R3c", "share_of_atoms": 0.429, "formation_energy_eV_per_atom": -1.365, "structure_is_from": "the Materials Project"}, {"formula": "CF4", "space_group": "C2/c", "share_of_atoms": 0.056, "formation_energy_eV_per_atom": -2.036, "structure_is_from": "the Materials Project"}, {"formula": "N2", "space_group": "P4_2/mnm", "share_of_atoms": 0.027, "formation_energy_eV_per_atom": -0.047, "structure_is_from": "the Materials Project"}], "energy_above_that_mixture_meV_per_atom": 314}, "measured": ["Measured at 123 K: a = 8.219 Å, b = 6.062 Å, c = 15.504 Å and β = 108.29° (Boitsov et al., Acta Crystallographica C, 2002; COD 2012499). The relaxed volume is 7.3% smaller. In the measured cell, the relaxed fractional coordinates put every atom but H within 0.12 Å of its measured place, and every H within 0.25 Å. A measured place of H is often rough, above all where it was found with X-rays, which hardly see H and put it too near the atom that it is bonded to."], "notes_on_the_results": {"notes": ["DFT reaches this structure both by itself and after a learned potential has taken the relaxation's first steps. No distortion of lower symmetry was looked for, except any that an order of spins or orbitals brings, so the crystal may be unstable against one.", "Its volume ends 7% smaller than in the measured structure from which it began. The calculation leaves out thermal and zero-point expansion.", "The strongest bonds, judged by their lengths, form separate C₈H₄NF₃ groups, and the shortest contact between those is H–H at 2.14 Å. Between atoms other than H it is F–F at 2.78 Å.", "No moments survive from a start with parallel spins.", "The band gap is direct, at a point near k = (0.5, 0.36, 0). The valence bands are as high at the zone-boundary point k = (0.5, 0.5, 0), to within 0.01 eV. Here k is in the reciprocal axes of the conventional cell."]}, "run_times": {"relaxation_and_ground_state": ["The learned potential PET-MAD, first guess at the structure, which DFT may not use (64 atoms): 44 s on 4 vCPUs (AMD EPYC).", "r²SCAN+rVV10 single point, 2 runs (64 atoms, 12 k-points, spin-polarised): 13 to 15 s each on 16 vCPUs (AMD EPYC).", "r²SCAN+rVV10 relaxation, 5 runs (64 atoms): from 12 s (18 k-points, 2 steps) to 34 s (12 k-points, 13 steps) on 16 vCPUs (AMD EPYC), summing to 1.8 min.", "r²SCAN+rVV10 single point with band energies, 3 runs (64 atoms, 18 k-points): from 21 s (bands at 42 k-points) to 38 s (bands at 89 k-points) on 16 vCPUs (AMD EPYC), summing to 90 s.", "Together these used 64 vCPU-minutes."]}}